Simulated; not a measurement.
{"formula": "FrW2O6", "space_group": "I4_1/amd", "property": "magnetic ground state among collinear orders", "method": {"name": "r²SCAN+U (U = 3 eV on W)", "program": "dft", "known_error": "On oxides and halides with a U in our tests, it told rightly whether a magnet has a net moment or is an antiferromagnet in 158 of 184, missed measured ordered moments by 0.3 μB on average, and gave an order to 10 of 11 that really have none."}, "notes": ["The moments are spins alone, and a site's is that within a sphere whose radius is about 0.4 of its atom's shortest bond.", "The values with spin–orbit coupling rest on a further run, with no atom moved and the spins started along c. All the others leave it out.", "The polarisation is averaged over about 0.1 eV.", "Nearly all the compounds of Fr from which the hull is built are copies of like elements' compounds, so a missing competing phase is likelier than usual.", "With a U, an order of the d orbitals can distort a crystal far more than it really does."], "caution": "Some of these results are doubtful; see the notes after them.", "values": {"magnetic_order": "ferromagnetic", "kind_of_order_is_decided_in_this_method": true, "net_moment_μB_per_formula_unit": 1.0, "magnetisation_T": 0.084, "site_moments_μB": {"W": 0.26}, "spin_polarisation_at_fermi_level_percent": 100, "whole_band_gap_of_the_insulating_spin_eV": 3.59, "with_spin_orbit": {"sizes_of_spin_moments_μB": {"W": 0.23}, "net_spin_moment_μB_per_formula_unit": 0.87}, "without_it_on_the_same_k_points": {"sizes_of_spin_moments_μB": {"W": 0.26}, "net_spin_moment_μB_per_formula_unit": 1.0}, "list_of_orders": [{"order": "parallel spins", "energy_meV_per_magnetic_atom": 0}, {"order": "spins opposed in half of the W–W pairs at 3.66 Å, all at 3.68 Å and all at 6.32 Å", "energy_meV_per_magnetic_atom": 19.5}, {"order": "spins opposed in 1/4 of the W–W pairs at 3.66 Å, half at 3.68 Å and half at 6.32 Å", "energy_meV_per_magnetic_atom": 29}, {"order": "spins opposed in 3/4 of the W–W pairs at 3.66 Å, half at 3.68 Å and half at 6.32 Å", "energy_meV_per_magnetic_atom": 53}]}, "structure": {"origin_choice": 2, "cell": {"a": 7.352, "c": 10.282}, "sites": [["Fr", "4a", 0, 0.75, 0.125], ["W", "8d", 0, 0, 0.5], ["O", "8e", 0, 0.25, 0.1919], ["O", "16g", 0.3149, 0.5649, 0.875]], "relaxed_in": "r²SCAN+U (U = 3 eV on W)", "starting_structure": "a guess, made by putting other elements into another crystal's structure, with its cell estimated from like compounds, by learned potentials and a fit to DFT's volumes"}, "ground_state": {"method": "r²SCAN+U", "program": "dft", "energy_above_hull_meV_per_atom": 9}, "notes_on_the_results": {"notes": ["By their coarse meshes of k-points, the list's energies can be several meV off.", "The crystal's relaxation began in space group Fd-3m with 18 atoms in the primitive cell, and didn't keep that symmetry.", "The crystal lies 9 meV per atom above another structure of this formula, one built by analogy with a form of CsW₂O₆, in space group Imma.", "The lowest calculated mixture of competing phases rests on the fitted energy of W, with which that metal's compounds are usually off by 0.1 eV for each of its atoms, and seldom by over 0.3. Alloys and other metal-rich compounds of W are left out in r²SCAN+U, and one of them might lower the mixture.", "The pairs that O bridges at over 140° are W–O–W at 3.66 Å (142°) and 3.68 Å (144°).", "This is the lowest state found from eight collinear starts. The list's distances and energies, per W, are from rougher runs with fewer k-points, on the structure relaxed from parallel spins. With the two compared states relaxed and with the full k-points, the best other state lies 18.0 meV per W higher. The list leaves out further states, from +58 up.", "The electrons with a U may settle in several states, and this is the lowest that a search found in this cell. The orbitals with a U have less symmetry than the starting structure, and the atoms were free to follow. A run that starts from free atoms' orbitals, with high parallel spins, ends instead in another metallic state. That lies 8 meV per atom above the lowest state that a search of the orbitals finds, with both on a starting guess that a learned potential had relaxed and DFT hadn't.", "It is a half-metal, with its gap in the minority spin.", "The crystal comes out as a metal with its U, which suits insulators: a U favours moments, and an order of charges or orbitals that would open a gap can be missed."]}}